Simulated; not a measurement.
{"formula": "CsSb2", "space_group": "C2/m", "property": "spin–orbit splittings at the band edges", "method": {"name": "r²SCAN with spin–orbit coupling", "program": "dft", "known_error": "In our tests on 11 semiconductors with no atom heavier than tellurium, r²SCAN's split-off energies were typically 5% under the measured ones (in Carrier and Wei, arXiv:cond-mat/0403409), while its gaps are usually too narrow, and its spin splittings have had only one test against measurement (Sakano et al., arXiv:1205.3005)."}, "notes": ["The bands, and so the gap, were made self-consistent with spin–orbit coupling, with no atom moved.", "The crystal has an inversion, which with time reversal keeps every level twofold, so no band's spins are split.", "Coordinates of k are in the reciprocal axes of the conventional cell."], "caution": "The crystal's structure or ground state is in some doubt; see the notes after the results.", "structure": {"cell": {"a": 16.713, "b": 4.261, "c": 7.396, "beta": 115.26}, "sites": [["Cs", "4i", 0.1236, 0, 0.4956], ["Sb", "4i", 0.1893, 0, 0.0612], ["Sb", "4i", 0.4407, 0, 0.0991]], "relaxed_in": "r²SCAN+rVV10", "starting_structure": "a calculated one from the Alexandria database"}, "values": {"r²SCAN_gap_without_the_coupling_eV": 0.15, "r²SCAN_gap_with_the_coupling_eV": 0.15, "valence_top_at": "near k = (0.71, 0.1, 0.17)", "conduction_bottom_at": "near k = (0, 0.26, 0.02)", "valence_spin_splitting_meV": 0, "valence_spin_splitting_coefficient_α_eV_Å": 0, "conduction_spin_splitting_meV": 0, "conduction_spin_splitting_coefficient_α_eV_Å": 0}, "ground_state": {"method": "r²SCAN+rVV10", "program": "dft", "energy_above_hull_meV_per_atom": 39, "magnetic_order": "none"}, "notes_on_the_results": {"notes": ["Without the coupling, neither edge is a threefold level that lies clear of the other bands, so no split-off energy is given.", "The remaining notes are on the crystal's structure and ground state.", "The crystal lies 39 meV per atom above another structure of this formula, one built by analogy with a form of RbSb₂, in space group C2/m too but with its atoms arranged differently.", "In r²SCAN+rVV10, a gap as narrow as this crystal's is often half the real one, or less."]}, "run_times": {"this_property": ["r²SCAN single point, 2 runs (6 atoms): 8 s (48 k-points) and 19 s (160 k-points) on 4 vCPUs (Intel Xeon).", "r²SCAN single point with band energies (6 atoms, 120 k-points, bands at 140 k-points): 9 s on 16 vCPUs (Intel Xeon).", "r²SCAN single point with band energies, 4 runs (6 atoms, 120 k-points): from 14 s (bands at 22 k-points) to 31 s (bands at 68 k-points) on 4 vCPUs (Intel Xeon), summing to 89 s.", "r²SCAN+SOC single point with band energies (6 atoms, 60 k-points, with a search for the band edges over many further k-points): 9 s on 16 vCPUs (AMD EPYC).", "Together these used 13 vCPU-minutes."]}}